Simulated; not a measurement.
{"formula": "VCo4Ga5", "space_group": "P4/mmm", "property": "orbital make-up of the electronic states", "method": {"name": "r²SCAN, with Löwdin's projections of the states", "program": "our DFT code", "known_error": "In our tests on 61 crystals, our DFT code and VASP agreed within 0.05 eV on a centre and 1 point on a share nine times in ten, but another choice of orbitals often changes a share by 10 to 60% of itself, and typically moves a centre by 0.1 eV, or by 0.3 for an early metal's d and 0.7 for a metal's p."}, "notes": ["Our DFT code projects the states on free atoms' orbitals, made orthogonal by Löwdin's method, and our own script averages over energy, so counts and shares are approximate.", "A shell's centre is the mean energy of the middle 80% of its filled states, over all its element's atoms, and its marks are the means around their 10% and 90% points. Its count includes its share of the bonds, so a formally empty shell has one too.", "Energies are from the Fermi level, and states are counted down to −12 eV, or −17 for V 3d, Ga 4s and Ga 4p. A shell may have gaps between its marks, so its centre is a mean and needn't be a level. Weight in a distant band can pull a mark far out, and the centre too.", "Densities of states are of both spins, and are converged to about 5%, except beside narrow peaks and in dips. Those at the Fermi level are averaged over about 0.1 eV, so beside a steep edge they take in its tail.", "The rest of the states lies in shells that aren't named, such as most elements' outer s, or in no orbital, as between the atoms. Most metals' empty p shells aren't projected on, so their neighbours' counts and shares take in part of that weight.", "The remaining notes are on the crystal's structure and ground state.", "r²SCAN puts the magnetic metals Cr, Fe and Co too low in energy beside many of their compounds, so one that has been made can seem unstable, most of all where that element is among its competing phases.", "r²SCAN can give a metal moments that are too large, or that the real one lacks, and can choose the wrong order."], "values": {"filled_shells": {"V 3d": {"electrons_per_atom": 4.0, "centre_eV": -1.74, "lower_mark_eV": -4.1, "upper_mark_eV": -0.5}, "Co 3d": {"electrons_per_atom": 8.0, "centre_eV": -1.96, "lower_mark_eV": -4.0, "upper_mark_eV": -0.8}, "Ga 4s": {"electrons_per_atom": 1.0, "centre_eV": -7.79, "lower_mark_eV": -10.9, "upper_mark_eV": -4.2}, "Ga 4p": {"electrons_per_atom": 2.4, "centre_eV": -4.57, "lower_mark_eV": -9.2, "upper_mark_eV": -1.6}}, "states_at_the_fermi_level_per_eV_per_atom": 0.24, "mean_states_per_eV_per_atom_in_ranges_from_the_fermi_level": {"−1.5 to 0 eV": 1.07, "−0.3 to 0 eV": 0.25, "0 to 0.3 eV": 0.33, "0 to 1.5 eV": 0.54}, "shares_at_the_fermi_level_percent": {"Co 3d": 55, "V 3d": 24, "Ga 4p": 14, "Ga 4s": 1, "the rest": 6}, "states_at_the_fermi_level_per_eV_per_atom_of_its_element": {"V 3d": 0.56, "Co 3d": 0.32, "Ga 4s": 0.006, "Ga 4p": 0.067}}, "structure": {"cell": {"a": 2.773, "c": 15.914}, "sites": [["V", "1a", 0, 0, 0], ["Co", "2g", 0, 0, 0.2179], ["Co", "2g", 0, 0, 0.4062], ["Ga", "1d", 0.5, 0.5, 0.5], ["Ga", "2h", 0.5, 0.5, 0.1212], ["Ga", "2h", 0.5, 0.5, 0.3111]], "relaxed_in": "r²SCAN", "starting_structure": "a calculated one from the Alexandria database"}, "ground_state": {"method": "r²SCAN", "program": "our DFT code", "energy_above_hull_meV_per_atom": 58, "magnetic_order": "antiferromagnetic"}, "notes_on_the_results": {"notes": ["Within 1.5 eV of the Fermi level the density of states, per eV and atom and averaged over about 0.1 eV, is highest (1.92) at −1.30 eV. It stays above half of that from −2.23 to −0.78 eV, which reaches beyond those 1.5 eV. Within 1.5 eV of the Fermi level it is lowest (0.24) at the Fermi level."]}, "run_times": {"this_property": ["Our DFT code, r²SCAN single point with density of states (20 atoms, 243 k-points, 1,445-point k-mesh for the density of states, spin-polarised): 58 s on 16 vCPUs (AMD EPYC)."]}}